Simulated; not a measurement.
{"formula": "Be4Si2O7(OH)2", "space_group": "Cmc2_1", "property": "the elastic constants, and the bulk, shear and Young's moduli", "method": {"name": "small strains, starting from the crystal as relaxed in revTPSS", "program": "VASP 6.6.1", "run_in": "revTPSS", "as_run": ["VASP strained the relaxed crystal, in revTPSS."], "by_quantity": ["bulk modulus: revTPSS, Hill's mean"], "in_general": "The cell is strained slightly along each independent direction, its atoms are relaxed, and the elastic constants are read from the stresses, in the ground state's own method and magnetic order. The moduli are Hill's means for a dense polycrystal at 0 K. They say how a perfect crystal gives at first, and nothing of when it yields or breaks. Our DFT code, VASP or ABINIT gives the forces and stresses, and our own scripts fit the constants to them. Outside our DFT code they also relax the atoms, and they correct VASP's stress for its cutoff."}, "notes": ["VASP strained the relaxed crystal, in revTPSS."], "values": {"bulk_modulus_in_GPa": 65, "shear_modulus_in_GPa": 73, "Young's_modulus_in_GPa": 159}, "structure": {"cell": {"a": 8.767, "b": 15.351, "c": 4.591}, "sites": [["Be", "8b", 0.1725, 0.0528, 0], ["Be", "8b", 0.1737, 0.2797, 0.4942], ["H", "4a", 0, 0.1321, 0.7907], ["H", "4a", 0, 0.2007, 0.2775], ["Si", "8b", 0.175, 0.3856, 0.9964], ["O", "4a", 0, 0.0884, 0.9441], ["O", "4a", 0, 0.2444, 0.4316], ["O", "4a", 0, 0.4153, 0.9343], ["O", "8b", 0.2068, 0.2904, 0.8443], ["O", "8b", 0.2091, 0.0429, 0.3499], ["O", "8b", 0.2105, 0.3756, 0.3451]], "relaxed_in": "revTPSS", "starting_structure": "a measured one from the Crystallography Open Database"}, "notes_on_the_results": {"notes": ["Elastic constants in GPa (atoms relaxed under strains of about 1%, x along a and y in the plane of a and b): C₁₁ = 209, C₁₂ = 2.7, C₁₃ = 19.1, C₂₂ = 124, C₂₃ = 8.4, C₃₃ = 214, C₄₄ = 88.2, C₅₅ = 54.3, C₆₆ = 60.9.", "A polycrystal, by Hill's mean: bulk modulus 65.1 GPa, shear modulus 72.9 GPa, Young's modulus 159 GPa, Poisson's ratio 0.09."]}, "run_times": {"this_calculation": ["The learned potential PET-OMat, finite-difference Hessian to precondition DFT's relaxation, 7 runs (34 atoms): 13 to 24 s each on 4 vCPUs (AMD EPYC), summing to 2.5 min.", "VASP, revTPSS relaxation in a fixed cell for the elastic constants, 7 runs (34 atoms, 64 k-points): from 4.6 min (2 steps) to 15 min (7 steps) on 16 vCPUs (AMD EPYC), summing to 75 min.", "Together these used 20 vCPU-hours."]}}